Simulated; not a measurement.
{"formula": "Sc3MgN", "space_group": "Cm", "property": "orbital make-up of the electronic states", "method": {"name": "r²SCAN, with Löwdin's projections of the states", "program": "our DFT code", "known_error": "In our tests on 61 crystals, our DFT code and VASP agreed within 0.05 eV on a centre and 1 point on a share nine times in ten, but another choice of orbitals often changes a share by 10 to 60% of itself, and typically moves a centre by 0.1 eV, or by 0.3 for an early metal's d and 0.7 for a metal's p."}, "notes": ["Our DFT code projects the states on free atoms' orbitals, made orthogonal by Löwdin's method, and our own script averages over energy, so counts and shares are approximate.", "A shell's centre is the mean energy of the middle 80% of its filled states, over all its element's atoms, and its marks are the means around their 10% and 90% points. Its count includes its share of the bonds, so a formally empty shell has one too.", "What a shell has below the lowest energy that is counted, as in the 2s bands of N, O and F, is left out, so its count can be short.", "Energies are from the Fermi level, and states are counted down to −12 eV. A shell may have gaps between its marks, so its centre is a mean and needn't be a level. Weight in a distant band can pull a mark far out, and the centre too.", "Densities of states are of both spins, and are converged to about 5%, except beside narrow peaks and in dips. Those at the Fermi level are averaged over about 0.1 eV, so beside a steep edge they take in its tail.", "The rest of the states lies in shells that aren't named, such as most elements' outer s, or in no orbital, as between the atoms. Most metals' empty p shells aren't projected on, so their neighbours' counts and shares take in part of that weight.", "The d shell of Sc is wide enough to take in part of the neighbours' states, so its weight in the filled states and at the Fermi level can be too high.", "The remaining notes are on the crystal's structure and ground state.", "r²SCAN can give a metal moments that are too large, or that the real one lacks, and can choose the wrong order."], "structure": {"cell": {"a": 21.95, "b": 3.231, "c": 5.545, "beta": 104.13}, "sites": [["Sc", "2a", 0, 0, 0], ["Sc", "2a", 0.114, 0, 0.7717], ["Sc", "2a", 0.2459, 0, 0.5394], ["Sc", "2a", 0.367, 0, 0.0162], ["Sc", "2a", 0.4982, 0, 0.494], ["Sc", "2a", 0.6144, 0, 0.2772], ["Mg", "2a", 0.7411, 0, 0.0369], ["Mg", "2a", 0.872, 0, 0.5266], ["N", "2a", 0.0565, 0, 0.3873], ["N", "2a", 0.5579, 0, 0.8859]], "relaxed_in": "r²SCAN", "starting_structure": "a calculated one from the Alexandria database"}, "values": {"filled_shells": {"Sc 3d": {"electrons_per_atom": 1.8, "centre_eV": -1.59, "lower_mark_eV": -4.6, "upper_mark_eV": -0.2}, "N 2p": {"electrons_per_atom": 4.2, "centre_eV": -4.3, "lower_mark_eV": -5.3, "upper_mark_eV": -3.4}}, "states_at_the_fermi_level_per_eV_per_atom": 0.72, "mean_states_per_eV_per_atom_in_ranges_from_the_fermi_level": {"−1.5 to 0 eV": 0.66, "−0.3 to 0 eV": 0.75, "0 to 0.3 eV": 0.73, "0 to 1.5 eV": 0.8}, "shares_at_the_fermi_level_percent": {"Sc 3d": 83, "N 2p": 1, "the rest": 16}, "states_at_the_fermi_level_per_eV_per_atom_of_its_element": {"Sc 3d": 1.0, "N 2p": 0.051}}, "ground_state": {"method": "r²SCAN", "program": "our DFT code", "energy_above_hull_meV_per_atom": 62, "magnetic_order": "ferromagnetic"}, "notes_on_the_results": {"notes": ["Within 1.5 eV of the Fermi level the density of states, per eV and atom and averaged over about 0.1 eV, is highest (0.93) at +1.25 eV. Within 1.5 eV of the Fermi level it is lowest (0.35) at the lower end of that range.", "The remaining notes are on the crystal's structure and ground state.", "The crystal lies 62 meV per atom above another structure of this formula, one from Alexandria in space group Pm-3m."]}, "run_times": {"this_property": ["Our DFT code, r²SCAN single point with density of states, with its SCF unconverged (10 atoms, 847 k-points, 5,292-point k-mesh for the density of states, spin-polarised): 6.8 min on 16 vCPUs (AMD EPYC).", "Our DFT code, r²SCAN single point with density of states (10 atoms, 847 k-points, 5,292-point k-mesh for the density of states, spin-polarised): 5.4 min on 32 vCPUs (AMD EPYC).", "Together these used 4.7 vCPU-hours."]}}